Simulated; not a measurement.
{"formula": "LiCuF6", "space_group": "C2/c", "property": "effective masses", "method": {"name": "r²SCAN without spin–orbit coupling or phonons, as the bare bands' conductivity masses, averaged over each edge's carriers at 300 K", "program": "The DFT code and BoltzTraP2 26.3.1"}, "notes": ["A carrier's mass is the harmonic mean over directions.", "The distance to the next band is the least at one k-point, among the states within 0.1 eV of the edge.", "Coordinates of k are in the reciprocal axes of the conventional cell.", "The remaining notes are on the crystal's structure and ground state.", "In our tests on oxides and fluorides of Cu or Ag that is beyond divalent, the gap in r²SCAN was typically 45 to 65% narrower than HSE06's, which may itself be too wide."], "caution": "Some of these results are doubtful; see the notes after them.", "values": {"electron_mass_mₑ": 1.6, "electron_masses_by_direction_mₑ": {"at 3° from [10−1]": 0.77, "at 7° from [101]": 2.0, "along b": 11}, "electron_density_of_states_mass_mₑ": 2.3, "effective_density_of_conduction_states_at_300_K_per_cm3": 8.8e+19, "conduction_bottom_at": "zone-boundary point k = (1, 0, 0)", "distance_to_the_next_conduction_band_eV": 0.17, "hole_mass_mₑ": 15, "hole_masses_by_direction_mₑ": {"at 5° from the normal to the ab plane": 10, "along b": 13, "at 5° from a": 32}, "hole_density_of_states_mass_mₑ": 22, "effective_density_of_valence_states_at_300_K_per_cm3": 2.7e+21, "valence_top_at": "Γ", "distance_to_the_next_valence_band_eV": 0.0}, "structure": {"cell": {"a": 7.933, "b": 5.701, "c": 8.429, "beta": 92.08}, "sites": [["Li", "4e", 0, 0.5304, 0.25], ["Cu", "4c", 0.25, 0.25, 0], ["F", "8f", 0.0701, 0.1852, 0.8789], ["F", "8f", 0.127, 0.2577, 0.17], ["F", "8f", 0.2028, 0.4521, 0.4666]], "relaxed_in": "r²SCAN", "starting_structure": "a calculated one from the Alexandria database"}, "ground_state": {"method": "r²SCAN", "program": "dft", "energy_above_hull_meV_per_atom": 122, "magnetic_order": "none"}, "notes_on_the_results": {"notes": ["The gap of these bands, 0.92 eV, is well under HSE06's with spin–orbit coupling, 2.26, but HSE06 can overstate the gaps of such compounds, so either may be the nearer.", "A check of the slopes at some points suggests that the interpolation makes the holes about 7% too light.", "The remaining notes are on the crystal's structure and ground state.", "Another structure of this formula, one built by analogy with a form of LiAuF₆, in space group R-3, lies 14 meV per atom below the crystal."], "on_the_method": {"known_error": "We have no test on bands as narrow as its holes', whose masses depend strongly on the functional, and whose real carriers often hop as small polarons."}}, "run_times": {"this_property": ["r²SCAN single point with band energies, 5 runs (16 atoms, 128 k-points): from 8 s (bands at 85 k-points) to 21 s (bands at 320 k-points) on 16 vCPUs (Intel Xeon), summing to 77 s.", "BoltzTraP2, band interpolation and Boltzmann transport (16 atoms, 13 bands, 598 irreducible k-points): 14 s on 4 vCPUs (AMD EPYC).", "Together these used 21 vCPU-minutes."]}}